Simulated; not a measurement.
{"formula": "Ba3Sn4Ge2", "space_group": "C2/m", "property": "Mössbauer parameters", "of": {"nucleus": "119Sn"}, "method": {"name": "r²SCAN", "program": "dft", "known_error": "These runs use's own PAW data, which differ from the ground state's."}, "notes": ["The parameters are for atoms at rest. Velocities are for the γ ray of 23.87 keV. The splitting has the sign of eQVzz, for the excited level's tabulated quadrupole moment Q of −132 mb (Stone, IAEA, INDC(NDS)-0833, 2021). A site's number counts its element's sites in the structure's order.", "The isomer shift is against CaSnO₃ or SnO₂, from the density at the nucleus by a straight line that is fitted to the measured shifts of 27 sites. How well it ranks similar crystals hasn't been tested.", "Spin–orbit coupling is left out, which can move the gradients at and beside Sn. In our tests it moved some heavy elements' by next to nothing, and Bi's in Bi₂Se₃ by over half."], "caution": "The crystal's structure or ground state is in some doubt; see the notes after the results.", "structure": {"cell": {"a": 13.66, "b": 4.564, "c": 9.606, "beta": 89.79}, "sites": [["Ba", "2a", 0, 0, 0], ["Ba", "4i", 0.3433, 0, 0.3402], ["Sn", "4i", 0.0868, 0, 0.4041], ["Sn", "4i", 0.2501, 0, 0.9045], ["Ge", "4i", 0.4277, 0, 0.7656]], "relaxed_in": "r²SCAN", "starting_structure": "a calculated one from the Alexandria database"}, "values": {"sites": {"Sn1": {"isomer_shift_mm_per_s": 2.16, "quadrupole_splitting_mm_per_s": 1.07, "Vzz_1e21_V_per_m2": -12.9, "asymmetry": 0.03, "Vzz_axis": "at 68° to its shortest bond (to Ge)"}, "Sn2": {"isomer_shift_mm_per_s": 2.13, "quadrupole_splitting_mm_per_s": 0.79, "Vzz_1e21_V_per_m2": -9.51, "asymmetry": 0.19, "Vzz_axis": "at 64° to its shortest bond (to Ge)"}}, "mean_isomer_shift_mm_per_s": 2.15}, "ground_state": {"method": "r²SCAN", "program": "dft", "energy_above_hull_meV_per_atom": 15, "magnetic_order": "none"}, "notes_on_the_results": {"notes": ["By Löwdin's projections in the DFT code, Sn1's valence shell holds 1.40 s and 2.67 p electrons, of which the p orbital along the axis of Vzz holds 1.02 electrons, and the two across it 0.83 each on average; Sn2's valence shell holds 1.39 s and 2.73 p electrons, of which the p orbital along the axis of Vzz holds 1.02 electrons, and the two across it 0.85 each on average. These counts move charge from anions to cations, so they compare only between sites with like neighbours, and to about 0.03 electron. In our tests an imbalance of under 0.2 electron followed the gradient poorly. In a few test crystals an s electron was worth about +3.6 mm/s of shift, and a p electron −0.4.", "The remaining notes are on the crystal's structure and ground state.", "The crystal's relaxation moved far from the starting structure.", "The ground state's bands, in r²SCAN, touch or overlap only slightly, and that functional can close a real gap."]}, "run_times": {"this_property": ["r²SCAN single point with electric field gradients (9 atoms, 1,296 k-points): 21 s on 16 vCPUs (Intel Xeon).", "r²SCAN single point with electric field gradients on a coarser k-mesh as a check (9 atoms, 750 k-points): 2.6 min on 4 vCPUs (Intel Xeon).", "r²SCAN single point (9 atoms, 128 k-points): 30 s on 4 vCPUs (Intel Xeon).", "Together these used 18 vCPU-minutes."]}}